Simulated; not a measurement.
{"formula": "ScTiN", "space_group": "Pnma", "property": "electric field gradients and quadrupole couplings", "method": {"name": "r²SCAN", "program": "dft", "known_error": "These runs use the DFT code's usual PAW data, as the ground state did."}, "notes": ["The gradients are for atoms at rest. Vzz is the tensor's principal value of largest size. A coupling is the size of eQVzz/h, for the isotope's tabulated quadrupole moment Q (Stone, IAEA, INDC(NDS)-0833, 2021).", "The gradients are those of the magnetic state, whose order, uneven filling of the orbitals or slight distortion can give a site a gradient or an asymmetry that the structure's symmetry forbids. Where it makes a site's atoms differ, the largest is given. An NQR line leaves out the hyperfine field of that order, which would split it."], "caution": "Some of these results are doubtful; see the notes after them.", "values": {"sites": {"Sc": {"Vzz_1e21_V_per_m2": 0.4, "asymmetry": 0.16, "Vzz_axis": "at 74° to its shortest bond (to N)", "isotope": "45Sc", "quadrupole_coupling_size_MHz": 2.13, "highest_NQR_line_MHz": 0.456}, "Ti": {"Vzz_1e21_V_per_m2": -0.97, "asymmetry": 0.9, "isotope": "49Ti", "quadrupole_coupling_size_MHz": 5.82, "highest_NQR_line_MHz": 1.14}, "N": {"Vzz_1e21_V_per_m2": -0.46, "asymmetry": 0.59, "isotope": "14N", "quadrupole_coupling_size_MHz": 0.228, "highest_NQR_line_MHz": 0.204}}}, "structure": {"cell": {"a": 5.348, "b": 3.146, "c": 10.165}, "sites": [["Sc", "4c", 0.0832, 0.25, 0.1233], ["Ti", "4c", 0.4189, 0.25, 0.8938], ["N", "4c", 0.2434, 0.25, 0.4974]], "relaxed_in": "r²SCAN", "starting_structure": "a calculated one from the Alexandria database"}, "ground_state": {"method": "r²SCAN", "program": "dft", "energy_above_hull_meV_per_atom": 106, "magnetic_order": "antiferromagnetic"}, "notes_on_the_results": {"notes": ["At Ti and N, a coarser mesh of k-points may change the gradient by up to a quarter, or by 0.04 × 10²¹ V/m² where it is small.", "Where the asymmetry is near 1, Vzz's sign and axis say little.", "The remaining notes are on the crystal's structure and ground state.", "Only some starts reach its moments, and DFT often gives such a metal moments that the real one lacks, so this one's may not be real."]}, "run_times": {"this_property": ["r²SCAN single point with electric field gradients (12 atoms, 1,080 k-points, spin-polarised): 91 s on 16 vCPUs (Intel Xeon).", "r²SCAN single point with electric field gradients on a coarser k-mesh as a check (12 atoms, 504 k-points, spin-polarised): 5.3 min on 4 vCPUs (Intel Xeon).", "Together these used 46 vCPU-minutes."]}}